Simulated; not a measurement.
{"formula": "V2MoTe5Se", "space_group": "Cm", "property": "orbital make-up of the electronic states", "method": {"name": "r²SCAN+rVV10, with Löwdin's projections of the states", "program": "our DFT code", "known_error": "In our tests on 61 crystals, our DFT code and VASP agreed within 0.05 eV on a centre and 1 point on a share nine times in ten, but another choice of orbitals often changes a share by 10 to 60% of itself, and typically moves a centre by 0.1 eV, or by 0.3 for an early metal's d and 0.7 for a metal's p."}, "notes": ["Our DFT code projects the states on free atoms' orbitals, made orthogonal by Löwdin's method, and our own script averages over energy, so counts and shares are approximate.", "A shell's centre is the mean energy of the middle 80% of its filled states, over all its element's atoms, and its marks are the means around their 10% and 90% points. Its count includes its share of the bonds, so a formally empty shell has one too.", "Energies are from the valence-band top, and states are counted down to −17 eV. A shell may have gaps between its marks, so its centre is a mean and needn't be a level. Weight in a distant band can pull a mark far out, and the centre too.", "The shares of the highest filled and the lowest empty state are means over any states that are degenerate with them. Those within 0.3 eV can differ, since a flatter band nearby can outweigh that state.", "The rest of the states lies in shells that aren't named, such as most elements' outer s, or in no orbital, as between the atoms. Most metals' empty p shells aren't projected on, so their neighbours' counts and shares take in part of that weight.", "These states are calculated without spin–orbit coupling, which would split Se 4p and Te 5p, and could mix or swap the make-up of the band edges.", "The remaining notes are on the crystal's structure and ground state.", "The ground state's band edges weren't searched for again with spin–orbit coupling, so its gap with that may be too wide. The ground state's two gaps alone don't show whether spin–orbit coupling has inverted the bands.", "r²SCAN+rVV10 can choose the wrong magnetic order, or give one to a crystal that really has none."], "caution": "The crystal's structure or ground state is in some doubt; see the notes after the results.", "values": {"filled_shells": {"V 3d": {"electrons_per_atom": 3.9, "centre_eV": -1.62, "lower_mark_eV": -4.6, "upper_mark_eV": -0.4}, "Mo 4d": {"electrons_per_atom": 5.3, "centre_eV": -2.52, "lower_mark_eV": -6.3, "upper_mark_eV": -0.6}, "Te 5s": {"electrons_per_atom": 1.8, "centre_eV": -11.21, "lower_mark_eV": -12.2, "upper_mark_eV": -7.3}, "Te 5p": {"electrons_per_atom": 4.2, "centre_eV": -2.85, "lower_mark_eV": -5.0, "upper_mark_eV": -0.9}, "Se 4p": {"electrons_per_atom": 4.4, "centre_eV": -3.3, "lower_mark_eV": -5.0, "upper_mark_eV": -1.2}}, "shares_within_0.3_eV_of_the_valence_band_top_percent": {"V 3d": 40, "Te 5p": 33, "Mo 4d": 18, "Se 4p": 5, "Te 5s": 1, "the rest": 3}, "shares_within_0.3_eV_of_the_conduction_band_bottom_percent": {"V 3d": 38, "Mo 4d": 35, "Te 5p": 18, "Se 4p": 3, "Te 5s": 1, "the rest": 5}, "shares_of_the_highest_filled_state_percent": {"Te 5p": 64, "V 3d": 14, "Mo 4d": 10, "Se 4p": 8, "Te 5s": 1, "the rest": 3}, "shares_of_the_lowest_empty_state_percent": {"Mo 4d": 35, "V 3d": 28, "Te 5p": 23, "Se 4p": 7, "Te 5s": 1, "the rest": 6}}, "structure": {"cell": {"a": 6.174, "b": 10.641, "c": 7.153, "beta": 106.24}, "sites": [["V", "4b", 0, 0.1625, 0], ["Mo", "2a", 0.4833, 0, -0.0011], ["Te", "2a", 0.2462, 0, 0.2681], ["Te", "4b", 0.0791, 0.3328, 0.7459], ["Te", "4b", 0.2449, 0.3335, 0.2536], ["Se", "2a", 0.0847, 0, 0.7767]], "relaxed_in": "r²SCAN+rVV10", "starting_structure": "a calculated one, made by putting other elements into a structure from the Materials Project or the Crystallography Open Database and relaxing it with the learned potential PET-OMat"}, "ground_state": {"method": "r²SCAN+rVV10", "program": "our DFT code", "energy_above_hull_meV_per_atom": 134, "magnetic_order": "antiferromagnetic"}, "notes_on_the_results": {"notes": ["The remaining notes are on the crystal's structure and ground state.", "In its magnetic order, a distortion shifts atoms by up to 0.04 Å, which is averaged out in the structure that is given.", "Calculated moments can open a gap as narrow as this crystal's in one that is really a metal, as r²SCAN's do in TaSe₂, though a real gap may also be wider."]}, "run_times": {"this_property": ["Our DFT code, r²SCAN+rVV10 single point with density of states (36 atoms, 4×4×4 k-mesh, 7×7×7 k-mesh for the density of states, spin-polarised): 18 min on 16 vCPUs (AMD EPYC)."]}}